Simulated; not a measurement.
{"formula": "CdAs2", "space_group": "I4_122", "property": "core-level shift in X-ray photoemission", "of": {"line": "Cd 3d", "reference": "cadmium, in space group 194"}, "method": {"name": "r²SCAN without spin–orbit coupling, with a core electron taken out of one atom in a supercell of 24 atoms, and the valence electrons relaxed (ΔSCF). Our own script subtracts the reference crystal's result", "program": "VASP 6.6.1, with our DFT code and pydefect 0.10.1 for a charged supercell's images", "known_error": "In our tests on 31 lines of mostly covalent crystals with a gap and no oxygen or halogen, it missed the measured shifts by 0.3 eV on average, usually too high, and by about 0.9 in diamond, AlN and ZnS, while in ionic oxides most shifts were about 1 eV too high."}, "notes": ["The hole leaves the supercell charged. The screening part includes a correction of +0.20 eV for its periodic images, with the electrons' permittivity of 11.7 to 14.0 that our DFT code gives in r²SCAN.", "Counted from the valence band's top, as the known error's measurements of such crystals are too, a shift tells as much of that top as of the atom's charge. Counted from the Fermi level, as most spectra are, the line would lie higher by up to that top's real distance from the conduction band. The top is r²SCAN's, whose error differs between kinds of state, so a small shift between two crystals with unlike tops may be the functional's.", "A positive shift is a higher binding energy than the reference's. The initial-state part is from the level's depth in the ground state, and the screening part is positive where the hole is screened less well than in the reference. Satellites, vibrations and surfaces are left out.", "The level's depth is from the crystal's own cell, and the screening part from two runs of the supercell with the same settings, with the hole and without. There the hole's atom is a species of its own, and the others may have softer PAW files.", "The reference was calculated at its measured structure."], "caution": "The crystal's structure or ground state is in some doubt; see the notes after the results.", "values": {"binding_energy_from_the_valence_band_top_eV": 404.6, "binding_energy_shift_eV": -0.6, "initial_state_part_eV": -1.1, "screening_part_eV": 0.5, "counted_from": "the valence band's top", "reference_counted_from": "the Fermi level"}, "structure": {"cell": {"a": 7.981, "c": 4.691}, "sites": [["Cd", "4a", 0, 0, 0], ["As", "8f", 0.4396, 0.25, 0.125]], "relaxed_in": "r²SCAN+rVV10", "starting_structure": "a calculated one from the Materials Project"}, "ground_state": {"method": "r²SCAN+rVV10", "program": "our DFT code", "energy_above_hull_meV_per_atom": 0, "magnetic_order": "none"}, "notes_on_the_results": {"notes": ["The remaining notes are on the crystal's structure and ground state.", "At its size, the gap in r²SCAN+rVV10 is typically 20 to 40% too narrow, by our tests, and can be under half the real one."]}, "run_times": {"this_property": ["Our DFT code, r²SCAN DFPT permittivity and Born charges with their ground state (6 atoms, 256 k-points, 11×11×11 k-mesh for the density and further k-points of its own for the field's response): 53 s on 16 vCPUs (AMD EPYC).", "pydefect, image-charge correction: 2 s on 4 vCPUs (AMD EPYC).", "Its runs, timed or not, include those on its reference."]}}